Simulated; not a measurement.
{"formula": "Zr3TiSb2", "space_group": "Immm", "property": "Mössbauer parameters", "of": {"nucleus": "121Sb"}, "method": {"name": "r²SCAN", "program": "dft", "known_error": "In our tests its isomer shifts missed 16 measured ones by 0.5 mm/s on average, and its quadrupole couplings missed 83 measured ones of various elements, three of them Sb's, by 10% in the median."}, "notes": ["The parameters are for atoms at rest. Velocities are for the γ ray of 37.13 keV. The coupling is eQVzz, for the ground level's tabulated quadrupole moment Q of −543 mb (Stone, IAEA, INDC(NDS)-0833, 2021).", "The hyperfine field rests on the calculated magnetic order, leaves out its orbital and dipolar parts, and isn't given as a value. At Sb in Pd₂MnSb it was 15% too large (Phys. Rev. C 13, OSTI 7362589).", "The isomer shift is against InSb, from the density at the nucleus by a straight line that is fitted to the measured shifts of 16 sites. In our tests that line put InSb itself at +0.47 mm/s, and not at zero. How well it ranks similar crystals hasn't been tested.", "Spin–orbit coupling is left out, which can move the gradients at and beside Sb. In our tests it moved some heavy elements' by next to nothing, and Bi's in Bi₂Se₃ by over half.", "The gradients are those of the magnetic state, whose order, uneven filling of the orbitals or slight distortion can give a site a gradient or an asymmetry that the structure's symmetry forbids."], "caution": "The crystal's structure or ground state is in some doubt; see the notes after the results.", "values": {"sites": {"Sb": {"isomer_shift_mm_per_s": 2.42, "quadrupole_coupling_mm_per_s": -0.36, "Vzz_1e21_V_per_m2": 0.81, "asymmetry": 0.27, "Vzz_axis": "along a", "contact_hyperfine_field_T": null}}}, "structure": {"cell": {"a": 3.953, "b": 4.213, "c": 15.644}, "sites": [["Zr", "2a", 0, 0, 0], ["Zr", "4j", 0.5, 0, 0.176], ["Ti", "2c", 0.5, 0.5, 0], ["Sb", "4j", 0.5, 0, 0.3645]], "relaxed_in": "r²SCAN", "starting_structure": "a calculated one from the Alexandria database"}, "ground_state": {"method": "r²SCAN", "program": "dft", "energy_above_hull_meV_per_atom": 0, "magnetic_order": "antiferromagnetic"}, "notes_on_the_results": {"notes": ["At Sb the calculation gives a contact hyperfine field of size 0.4 T.", "By Löwdin's projections, Sb's valence shell holds 1.46 s and 3.79 p electrons, of which the p orbital along the axis of Vzz holds 1.25 electrons, and the two across it 1.27 each on average. These counts move charge from anions to cations, so they compare only between sites with like neighbours, and to about 0.03 electron. In our tests an imbalance of under 0.2 electron followed the gradient poorly. In a few test crystals an s electron was worth about −19 mm/s of shift, and a p electron +1.", "The remaining notes are on the crystal's structure and ground state.", "Only some starts reach its moments, and DFT often gives such a metal moments that the real one lacks, so this one's may not be real."]}, "run_times": {"this_property": ["r²SCAN single point with electric field gradients, 2 runs (12 atoms, spin-polarised): 51 s (405 k-points) and 97 s (768 k-points) on 16 vCPUs (AMD EPYC).", "r²SCAN single point (12 atoms, 405 k-points, spin-polarised): 70 s on 16 vCPUs (AMD EPYC).", "Together these used 58 vCPU-minutes."]}}